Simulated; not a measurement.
{"formula": "YCuP2", "space_group": "P4/nmm", "property": "electric field gradients and quadrupole couplings", "method": {"name": "r²SCAN", "program": "dft", "known_error": "In our tests on 74 crystals, 83 quadrupole couplings of various elements lay typically 10% from the measured ones, and within 25% four times in five, though small ones can be far off."}, "notes": ["The gradients are for atoms at rest. Vzz is the tensor's principal value of largest size. A coupling is the size of eQVzz/h, for the isotope's tabulated quadrupole moment Q (Stone, IAEA, INDC(NDS)-0833, 2021). A site's number counts its element's sites in the structure's order.", "The remaining notes are on the crystal's structure and ground state.", "A real form can lie above another if it is made at high pressure or temperature. DFT can also misrank two forms, as r²SCAN puts rutile above anatase, and hcp Co above bcc."], "caution": "Some of these results are doubtful; see the notes after them.", "structure": {"origin_choice": 2, "cell": {"a": 3.716, "c": 9.772}, "sites": [["Y", "2c", 0.25, 0.25, 0.2688], ["Cu", "2a", 0.75, 0.25, 0], ["P", "2b", 0.75, 0.25, 0.5], ["P", "2c", 0.25, 0.25, 0.8478]], "relaxed_in": "r²SCAN", "starting_structure": "a measured one from the Crystallography Open Database"}, "values": {"sites": {"Y": {"Vzz_1e21_V_per_m2": 1.18, "asymmetry": 0.0}, "Cu": {"Vzz_1e21_V_per_m2": 0.97, "asymmetry": 0.0, "Vzz_axis": "along c", "isotope": "63Cu", "quadrupole_coupling_size_MHz": 5.15, "highest_NQR_line_MHz": 2.57}, "P1": {"Vzz_1e21_V_per_m2": -13.2, "asymmetry": 0.0}, "P2": {"Vzz_1e21_V_per_m2": 0.86, "asymmetry": 0.0}}}, "ground_state": {"method": "r²SCAN", "program": "dft", "energy_above_hull_meV_per_atom": 29, "magnetic_order": "none"}, "notes_on_the_results": {"notes": ["By Löwdin's projections, Cu's d orbitals hold 9.72 electrons, and dxy + dx²−y² − (dxz + dyz)/2 − dz² is +0.04, with z along the axis of Vzz. These counts move charge from anions to cations, so they compare only between sites with like neighbours, and to about 0.03 electron. A positive imbalance makes Vzz more positive, but uneven p orbitals, which aren't counted, often outweigh it.", "At Y, P1 and P2, a coarser mesh of k-points may change the gradient by up to a quarter, or by 0.04 × 10²¹ V/m² where it is small.", "The remaining notes are on the crystal's structure and ground state.", "The crystal's relaxation began in space group Cmme with 8 atoms in the primitive cell, and ended within 0.03 Å of the higher symmetry of space group P4/nmm.", "Another structure of this formula, one built by analogy in space group Pnma, lies 18 meV per atom below the crystal."]}, "run_times": {"this_property": ["r²SCAN single point with electric field gradients (8 atoms, 2,904 k-points): 10 s on 16 vCPUs (AMD EPYC).", "r²SCAN single point with electric field gradients (8 atoms, 1,352 k-points): 17 s on 4 vCPUs (AMD EPYC).", "r²SCAN single point (8 atoms, 845 k-points): 22 s on 4 vCPUs (AMD EPYC).", "Together these used 5.3 vCPU-minutes."]}}